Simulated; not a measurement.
{"series": "Mn in place of Si at the dislocations of Si", "what_changes": "the dislocation", "about": "These values are gathered from the members' own records, and the series may have further members that aren't given here. A pair of members is compared in the methods that have both. The methods disagree on it if two put it in opposite orders, each by more than any stated margin, and it's otherwise too close to tell if one is within that margin. Signs are counted likewise. A percentage is null where the mean size is within the margin. Agreement between methods doesn't show that they're right.", "quantities": [{"quantity": "the binding energy at the best place found, with the Fermi level at mid-gap unless a note says otherwise, in eV (positive for attraction)", "methods_and_checks": ["Plane-wave PAW DFT, on periodic arrays of dislocations 1 to 4 nm apart. r²SCAN relaxed the structures, and the other methods are single points. This kind of calculation missed its small check against measurements. In Si, r²SCAN binds neutral O 44% and neutral B 90% more strongly than measured, and neutral Au 53% more weakly, though measurements average over sites. A weaker check of sites, mostly against images of nitride alloys, passed with 9 of 10: in eight cases in GaN, AlN and diamond (four from one experiment) r²SCAN puts the solute on the observed side of the core, as its size alone would, and in GaN it picks the dislocation that gathers more Al, but not the one that gathers more Mg. Binding energies in other hosts, and the charge levels, are unchecked."], "members": [{"member": "30° Shockley partial", "note": "Its charge is −1 at the core and 0 in the perfect crystal.", "r²SCAN": 0.94, "HSE06": 1.12, "dielectric-dependent r²SCAN hybrid": 1.05}, {"member": "90° Shockley partial (double period)", "note": "Its charge is −1 at the core and 0 in the perfect crystal.", "r²SCAN": 1.05, "HSE06": 1.21, "dielectric-dependent r²SCAN hybrid": 1.15}, {"member": "90° Shockley partial (single period)", "r²SCAN": 1.42, "HSE06": 1.53, "dielectric-dependent r²SCAN hybrid": 1.48}, {"member": "Frank partial of interstitial type", "r²SCAN": 1.79, "HSE06": 2.14, "dielectric-dependent r²SCAN hybrid": 1.97}, {"member": "Frank partial of vacancy type", "r²SCAN": 2.0, "HSE06": 2.37, "dielectric-dependent r²SCAN hybrid": 2.19}, {"member": "perfect 60° dislocation (glide set)", "note": "In r²SCAN the clean cell would itself take up charge at that Fermi level, so the neutral line isn't the true reference there.", "r²SCAN": 1.38, "HSE06": 1.49, "dielectric-dependent r²SCAN hybrid": 1.42}, {"member": "Lomer edge dislocation", "note": "Its charge is −1 at the core and 0 in the perfect crystal. Its record lists doubts.", "r²SCAN": 1.28, "HSE06": 1.62, "dielectric-dependent r²SCAN hybrid": 1.49}, {"member": "perfect screw dislocation (glide set)", "r²SCAN": 1.38, "HSE06": 1.53, "dielectric-dependent r²SCAN hybrid": 1.46}], "agreement": {"margin": 0.03, "all methods": {"on_each_member's_sign": {"agree": 8, "disagree": 0}, "on_each_pair's_order": {"agree": 23, "disagree": 3, "too_close_to_tell": 2}}, "HSE06 against r²SCAN": {"on_each_member's_sign": {"agree": 8, "disagree": 0}, "on_each_pair's_order": {"agree": 23, "disagree": 3, "too_close_to_tell": 2}, "mean_difference": 0.221, "mean_absolute_difference_as_percent_of_the_mean_size": 15.7, "mean_absolute_difference_in_changes_between_members_as_percent_of_their_mean_size": 31.3}, "dielectric-dependent r²SCAN hybrid against r²SCAN": {"on_each_member's_sign": {"agree": 8, "disagree": 0}, "on_each_pair's_order": {"agree": 23, "disagree": 1, "too_close_to_tell": 4}, "mean_difference": 0.121, "mean_absolute_difference_as_percent_of_the_mean_size": 8.6, "mean_absolute_difference_in_changes_between_members_as_percent_of_their_mean_size": 18.6}}}]}